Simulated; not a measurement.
{"formula": "ZnS", "space_group": "P3m1", "property": "Bader charges", "method": {"name": "r²SCAN, with Bader's analysis of the density", "program": "our DFT code", "known_error": "In our tests on over 100 crystals, our DFT code's and VASP's mean charges of an element differed by 0.01 e in the median, and by about 0.3 e at most, in perchlorates, where our DFT code's match a calculation with all the electrons."}, "notes": ["A Bader charge is not an oxidation state: in a salt it's usually smaller, and in an alloy it also counts how the atoms share the space.", "Our own script averages the atoms' charges, and gives any maximum of the density on a bond between two like atoms of a non-metal or metalloid to those atoms.", "The remaining notes are on the crystal's structure and ground state.", "The gap in r²SCAN is typically 20 to 30% too narrow, by our tests."], "structure": {"cell": {"a": 3.811, "c": 74.701}, "sites": [["Zn", "1a", 0, 0, 0], ["Zn", "1a", 0, 0, 0.0834], ["Zn", "1a", 0, 0, 0.2084], ["Zn", "1a", 0, 0, 0.3334], ["Zn", "1a", 0, 0, 0.4583], ["Zn", "1a", 0, 0, 0.5833], ["Zn", "1a", 0, 0, 0.7083], ["Zn", "1a", 0, 0, 0.8333], ["Zn", "1b", "1/3", "2/3", 0.0417], ["Zn", "1b", "1/3", "2/3", 0.1667], ["Zn", "1b", "1/3", "2/3", 0.2917], ["Zn", "1b", "1/3", "2/3", 0.4167], ["Zn", "1b", "1/3", "2/3", 0.5417], ["Zn", "1b", "1/3", "2/3", 0.6667], ["Zn", "1b", "1/3", "2/3", 0.7916], ["Zn", "1b", "1/3", "2/3", 0.9167], ["Zn", "1c", "2/3", "1/3", 0.1251], ["Zn", "1c", "2/3", "1/3", 0.25], ["Zn", "1c", "2/3", "1/3", 0.375], ["Zn", "1c", "2/3", "1/3", 0.5], ["Zn", "1c", "2/3", "1/3", 0.625], ["Zn", "1c", "2/3", "1/3", 0.75], ["Zn", "1c", "2/3", "1/3", 0.8749], ["Zn", "1c", "2/3", "1/3", 0.9584], ["S", "1a", 0, 0, 0.0312], ["S", "1a", 0, 0, 0.1146], ["S", "1a", 0, 0, 0.2396], ["S", "1a", 0, 0, 0.3646], ["S", "1a", 0, 0, 0.4896], ["S", "1a", 0, 0, 0.6146], ["S", "1a", 0, 0, 0.7396], ["S", "1a", 0, 0, 0.8645], ["S", "1b", "1/3", "2/3", 0.073], ["S", "1b", "1/3", "2/3", 0.198], ["S", "1b", "1/3", "2/3", 0.3229], ["S", "1b", "1/3", "2/3", 0.4479], ["S", "1b", "1/3", "2/3", 0.5729], ["S", "1b", "1/3", "2/3", 0.6979], ["S", "1b", "1/3", "2/3", 0.8229], ["S", "1b", "1/3", "2/3", 0.9479], ["S", "1c", "2/3", "1/3", 0.1563], ["S", "1c", "2/3", "1/3", 0.2813], ["S", "1c", "2/3", "1/3", 0.4063], ["S", "1c", "2/3", "1/3", 0.5313], ["S", "1c", "2/3", "1/3", 0.6562], ["S", "1c", "2/3", "1/3", 0.7812], ["S", "1c", "2/3", "1/3", 0.9062], ["S", "1c", "2/3", "1/3", 0.9896]], "relaxed_in": "r²SCAN", "starting_structure": "a calculated one from the Materials Project"}, "values": {"mean_charges_e": {"Zn": 0.96, "S": -0.96}, "mean_basin_volumes_Å3": {"Zn": 13.1, "S": 26.0}}, "ground_state": {"method": "r²SCAN", "program": "our DFT code", "energy_above_hull_meV_per_atom": 0, "magnetic_order": "none"}, "run_times": {"this_property": ["Our DFT code, r²SCAN single point with Bader charges (48 atoms, 100 k-points): 28 s on 16 vCPUs (AMD EPYC)."]}}